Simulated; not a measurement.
{"material": "ZrB₁₂ on AlGaN₂(000-1)", "family": "contacts to nitride semiconductors", "design": {"semiconductor": "AlGaN2", "face": "(000-1)", "contact": "ZrB12"}, "name": "ZrB₁₂ on AlGaN₂(000-1)", "semiconductor": "AlGaN2", "semiconductor_face": "(000-1)", "contact": "ZrB12", "contact_structure": "relaxed from COD 8100741", "contact_space_group": "Fm-3m", "spin": "none, so any magnetic order is left out", "terminating_element": null, "segregated_element": null, "method": "Periodic cells of alternating semiconductor and contact, each with two interfaces and its own orientation of the contact, which takes the strain. The learned potential PET-MAD chose each cell's endings and arrangement. Our DFT code then relaxed all but the semiconductor's middle in r²SCAN (PAW, 480 eV). A barrier joins r²SCAN's Fermi level to the bulk's HSE06 band edges through the electrostatic potential in that middle, with spin–orbit coupling in the valence edge. It is the named face's, and the interface energy is the mean of that face's and the opposite one's. The interface energy is against the bulk semiconductor and the strained contact, whose strain energy is the learned potential's, at the chemical potentials given, which are in the middle of any range that is left free, and against the pure element for any added atoms. That with no reservoir has each cell at the potentials that favour it least, of those that the two crystals allow with the difference between the two mixed elements held as given. A relaxation has settled once its forces are under 0.12 eV/Å and the next step promises under 0.03 eV, or once they are under 0.35 eV/Å and two steps have gained under 0.03 eV.", "check_against_measurements": {"summary": "This method failed its comparison with measurements on such contacts. Against published electron barriers of 13 contacts on GaN and AlN, it was 1.16 eV off (root mean square), though studies of n-type and p-type layers differ by more than that among themselves. Within one study, the difference between two contacts was 1.00 eV off, which is worse than the 0.42 eV of predicting none. AlGaN₂, BN, most compounds and interface energies are unchecked. That comparison came before the search was made to favour stoichiometric faces, and a rerun of most of its cases was still worse than predicting none. The calculated gaps of GaN and AlN are 3.15 and 5.61 eV, against a measured 3.43 (Liu et al., MRS Proceedings) and 6.02 (Physical Review B 82, 075208, 2010). So these values are this method's, and aren't known to be a real contact's.", "properties": {}}, "notes": ["with one cell, the barrier is that of the arrangement found, and another search could give a different one", "across this face the ordered alloy is a stack of pure planes, and each face is tried with only three of its four endings, so which parent compound's layer the contact meets, and a surplus of up to a plane, needn't be a preference", "on this polar face the barrier is rough, as the potential's slope in the semiconductor's middle is followed in a straight line to the face", "every interface is clean and at 0 K; the search lets the outer 3 to 4 Å of each crystal mix, which for a reactive metal can take up most or all of the contact, as that may be only 11 Å thick", "the search is short and can miss the lowest arrangement, and the barriers have no image lowering or band bending", "the k-mesh is shifted to leave out the zone's centre, so states at a band's very edge aren't sampled; a negative barrier means that the Fermi level lies in the band, and its size is rough", "VASP supplied the band edges' small steps from the k-mesh to the true extrema, and the spin–orbit shift", "the two mixed elements' chemical potentials differ as the energies of formation of AlN and GaN do, or as nearly as the contact allows", "in choosing the cells, any more or less N than a stoichiometric face has was priced at whichever end of the semiconductor's range of chemical potentials favours it least", "AlGaN₂ is an ordered crystal, which stands for the alloy with equal parts", "the search could add or remove outer atoms, so the element that meets the contact needn't be the one that usually ends this face"], "caution": "Some of these results are doubtful; see the notes after them.", "electron_barrier_eV": 0.74, "hole_barrier_eV": 3.44, "hse06_band_gap_eV": 4.18, "interface_energy_J_per_m2": 0.23, "interface_energy_with_no_reservoir_J_per_m2": 0.94, "values_are": "means over the cells", "cells_without_a_result": 0, "barrier_standard_error_eV": 0.27, "barrier_standard_error_is": "from the 0.27 eV by which such a contact's cells usually scatter", "chemical_potentials_against_the_elements_eV": {"Al": -2.6, "Ga": -0.65, "N": -0.65, "Zr": -1.48, "B": -0.12}, "cells": [{"contact_face": "(111)", "contact_strains_percent": [4.2, 4.2], "area_angstrom2": 25.7, "formula": "Al12B39Ga12N27Zr3", "electron_barrier_eV": 0.74, "hole_barrier_eV": 3.44, "interface_energy_J_per_m2": 0.23, "rough_electron_barrier_at_the_opposite_face_eV": 2.43, "k_mesh": [6, 6, 1], "largest_force_eV_per_angstrom": 0.071, "relaxation_settled": true, "thickest_mixed_layer_angstrom": 0.0, "contact_atoms": 42, "contact_atoms_over_3.6_angstrom_from_the_semiconductors": 23, "structure_from_the_learned_potential": {"lattice_angstrom": [[4.718, 2.724, 0.0], [-4.718, 2.724, 0.0], [-0.003, 0.003, 35.043]], "species": ["B", "B", "B", "B", "B", "B", "B", "B", "B", "Zr", "B", "B", "B", "N", "N", "N", "Ga", "Ga", "Ga", "N", "N", "N", "Al", "Al", "Al", "N", "N", "N", "Ga", "Ga", "Ga", "N", "N", "N", "Al", "Al", "Al", "N", "N", "N", "Ga", "Ga", "Ga", "N", "N", "N", "Al", "Al", "Al", "N", "N", "N", "Ga", "Ga", "Ga", "N", "N", "N", "Al", "Al", "Al", "N", "N", "N", "B", "B", "B", "B", "B", "B", "B", "B", "B", "B", "B", "B", "Zr", "B", "B", "B", "B", "B", "B", "B", "B", "B", "B", "B", "B", "Zr", "B", "B", "B"], "cartesian_positions_angstrom": [[-3.141, 1.881, -13.335], [-1.51, 4.496, -13.332], [-0.06, 1.775, -13.329], [1.57, 0.928, -13.234], [0.028, 3.617, -13.234], [3.128, 3.606, -13.23], [2.3, 1.964, -11.863], [1.865, 3.726, -11.862], [0.559, 2.47, -11.861], [-4.71, 2.725, -11.274], [-1.944, 3.845, -10.416], [-2.356, 1.837, -10.416], [-0.41, 2.484, -10.416], [-0.574, 3.841, -9.824], [-3.035, 3.025, -9.823], [-1.098, 1.299, -9.825], [-0.06, 3.666, -7.919], [-1.511, 0.943, -7.919], [-3.144, 3.561, -7.918], [1.574, 2.723, -7.43], [0.001, -0.001, -7.237], [-1.572, 2.723, -7.207], [-1.571, 2.723, -5.34], [0.002, -0.0, -5.352], [1.574, 2.724, -5.426], [-3.147, 3.646, -4.819], [-1.584, 0.897, -4.82], [0.015, 3.626, -4.819], [-3.145, 3.632, -2.846], [-1.573, 0.908, -2.846], [0.0, 3.632, -2.846], [-1.573, 2.724, -2.178], [0.0, 0.0, -2.178], [1.573, 2.724, -2.178], [-1.573, 2.724, -0.286], [0.0, 0.0, -0.286], [1.573, 2.724, -0.286], [-3.145, 3.632, 0.286], [-1.573, 0.908, 0.286], [0.0, 3.632, 0.286], [-3.145, 3.632, 2.252], [-1.573, 0.908, 2.252], [0.0, 3.632, 2.252], [-1.573, 2.724, 2.919], [0.0, 0.0, 2.919], [1.573, 2.724, 2.919], [-1.572, 2.724, 4.817], [0.001, 0.0, 4.797], [1.574, 2.724, 4.799], [-3.156, 3.636, 5.394], [-1.571, 0.896, 5.394], [0.01, 3.638, 5.394], [1.547, 0.921, 7.342], [3.148, 3.605, 7.342], [0.023, 3.649, 7.342], [-1.573, 2.725, 7.915], [1.572, 2.725, 8.074], [-0.0, 0.001, 8.093], [-1.572, 2.725, 9.738], [1.574, 2.725, 9.973], [-4.717, 2.725, 10.002], [-1.587, 0.976, 10.51], [-3.078, 3.611, 10.51], [-0.051, 3.585, 10.511], [-2.489, 3.291, 11.891], [-1.604, 1.646, 11.89], [-0.624, 3.235, 11.891], [-1.542, 4.474, 13.151], [-0.072, 1.818, 13.153], [-3.107, 1.871, 13.158], [3.172, 3.511, 13.327], [1.455, 0.941, 13.328], [0.089, 3.71, 13.331], [-1.065, 1.801, 14.693], [-1.029, 3.628, 14.696], [-2.626, 2.746, 14.697], [1.577, 2.732, 15.37], [-0.524, 0.919, 16.049], [-3.661, 2.719, 16.052], [-0.533, 4.536, 16.053], [3.115, 3.643, 17.487], [1.596, 4.524, 17.508], [-0.002, 1.841, 17.508], [0.003, 3.596, 17.489], [-3.116, 3.647, 17.493], [-1.594, 4.521, 17.513], [0.513, 4.522, 18.947], [3.66, 2.742, 18.95], [0.544, 0.907, 18.951], [-1.567, 2.728, 19.614], [1.043, 3.64, 20.3], [2.632, 2.724, 20.304], [1.044, 1.805, 20.304]]}, "structure_relaxed_in_r2scan": {"lattice_angstrom": [[4.718, 2.724, 0.0], [-4.718, 2.724, 0.0], [-0.043, 0.034, 35.155]], "species": ["B", "B", "B", "B", "B", "B", "B", "B", "B", "Zr", "B", "B", "B", "N", "N", "N", "Ga", "Ga", "Ga", "N", "N", "N", "Al", "Al", "Al", "N", "N", "N", "Ga", "Ga", "Ga", "N", "N", "N", "Al", "Al", "Al", "N", "N", "N", "Ga", "Ga", "Ga", "N", "N", "N", "Al", "Al", "Al", "N", "N", "N", "Ga", "Ga", "Ga", "N", "N", "N", "Al", "Al", "Al", "N", "N", "N", "B", "B", "B", "B", "B", "B", "B", "B", "B", "B", "B", "B", "Zr", "B", "B", "B", "B", "B", "B", "B", "B", "B", "B", "B", "B", "Zr", "B", "B", "B"], "cartesian_positions_angstrom": [[-3.101, 1.908, -13.435], [-1.452, 4.494, -13.391], [-0.043, 1.751, -13.396], [1.601, 0.955, -13.318], [0.12, 3.625, -13.249], [3.129, 3.566, -13.277], [2.335, 1.984, -11.954], [1.815, 3.748, -11.963], [0.562, 2.45, -11.936], [-4.703, 2.719, -11.142], [-1.87, 3.733, -10.552], [-2.292, 1.97, -10.563], [-0.554, 2.487, -10.553], [-0.495, 3.81, -9.819], [-3.048, 3.122, -9.824], [-1.18, 1.244, -9.838], [-0.062, 3.66, -7.939], [-1.523, 0.944, -7.95], [-3.142, 3.568, -7.94], [1.57, 2.725, -7.397], [-0.004, 0.002, -7.235], [-1.576, 2.721, -7.204], [-1.575, 2.723, -5.353], [-0.002, 0.001, -5.368], [1.571, 2.724, -5.439], [-3.15, 3.646, -4.798], [-1.585, 0.899, -4.797], [0.011, 3.628, -4.799], [-3.145, 3.632, -2.846], [-1.573, 0.908, -2.846], [0.0, 3.632, -2.846], [-1.573, 2.724, -2.178], [0.0, 0.0, -2.178], [1.573, 2.724, -2.178], [-1.573, 2.724, -0.286], [0.0, 0.0, -0.286], [1.573, 2.724, -0.286], [-3.145, 3.632, 0.286], [-1.573, 0.908, 0.286], [0.0, 3.632, 0.286], [-3.145, 3.632, 2.252], [-1.573, 0.908, 2.252], [0.0, 3.632, 2.252], [-1.573, 2.724, 2.919], [0.0, 0.0, 2.919], [1.573, 2.724, 2.919], [-1.571, 2.723, 4.819], [0.002, -0.0, 4.798], [1.574, 2.723, 4.8], [-3.154, 3.636, 5.39], [-1.57, 0.895, 5.39], [0.012, 3.639, 5.39], [1.549, 0.92, 7.344], [3.152, 3.601, 7.344], [0.029, 3.649, 7.343], [-1.569, 2.723, 7.903], [1.577, 2.723, 8.061], [0.004, -0.001, 8.086], [-1.568, 2.723, 9.733], [1.579, 2.723, 9.976], [-4.714, 2.722, 10.015], [-1.586, 0.984, 10.493], [-3.066, 3.609, 10.491], [-0.05, 3.576, 10.493], [-2.489, 3.291, 11.896], [-1.598, 1.646, 11.897], [-0.615, 3.234, 11.898], [-1.53, 4.445, 13.138], [-0.105, 1.824, 13.127], [-3.081, 1.902, 13.132], [3.188, 3.488, 13.316], [1.431, 0.946, 13.311], [0.105, 3.741, 13.316], [-1.15, 1.755, 14.692], [-0.942, 3.574, 14.694], [-2.621, 2.848, 14.692], [1.537, 2.729, 15.622], [-0.572, 0.9, 16.069], [-3.649, 2.768, 16.06], [-0.494, 4.502, 16.069], [3.104, 3.649, 17.537], [1.578, 4.538, 17.522], [-0.015, 1.842, 17.529], [-0.005, 3.593, 17.524], [-3.129, 3.656, 17.526], [-1.593, 4.526, 17.538], [0.506, 4.535, 18.98], [3.629, 2.729, 18.996], [0.501, 0.931, 18.984], [-1.57, 2.706, 19.47], [1.067, 3.68, 20.34], [2.609, 2.681, 20.352], [0.963, 1.854, 20.34]]}}], "notes_on_the_results": {"notes": ["in cell 1 the two interfaces together hold much more N than the semiconductor's formula gives, as the search could add and remove atoms; a real contact with less N to draw on could have another barrier", "the search could add or remove atoms at the chemical potentials given, as if from a reservoir, and the interface energy includes what that gained; had the two crystals been their only source, with pure elements left over or the alloy's proportions shifted, the same cells would give 0.94 J/m², or less if those elements reacted in turn"]}, "run_times": ["structure search with the learned potential PET-MAD (93 atoms): 665 s on 16 vCPUs (AMD EPYC).", "r²SCAN relaxation in our DFT code (93 atoms): 251 s on 16 vCPUs (Intel Xeon).", "r²SCAN single point in our DFT code (93 atoms): 286 s on 16 vCPUs (Intel Xeon)."]}